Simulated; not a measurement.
{"material": "amorphous SiO₂/largely crystalline HfO₂ with an oxide layer of 75% B and 25% Li", "family": "dipole layers between amorphous silica and largely crystalline hafnia", "design": {"dopant": "Li", "codopant": "B", "share": 75}, "added_cations_1e14_per_cm2": {"B": 5.44, "Li": 1.81}, "method": "Learned potentials made this structure. NEP89 quenched the two films, and PET-MAD relaxed them, and then, with every mass set to 25 u, melted the middle of the stack at 5000 K, held it at 3200 K for 4.5 ps, cooled it to 1400 K in 9 ps and then to 100 K, and relaxed it. r²SCAN at 500 eV (PAW, Γ point, dipole correction) then relaxed it for up to 12 steps, towards 0.12 eV/Å. Atoms tagged 0 stayed where the potentials put them, and those tagged 2 moved as one body. The undoped stacks' and crystalline oxides' values were calculated beforehand in the DFT code, with the same PAW files. A threshold shift is the vacuum step of a blank, which is the same stack with a layer of HfO₂, less this stack's.", "check_against_measurements": "This method missed its check: for six elements, differences between mean shifts were 0.32 V off, where 0.25 was allowed and predicting no change gives 0.44. That supports a large change's direction, and not its size. The other quantities are unchecked. No measured shift was compared for B. No measured shift was compared for Li.", "limits": "There is no silicon channel, gate metal or fixed charge, and the layer was put at the interface by hand. The potentials have no explicit long-range electrostatics. PET-MAD's energies favour large dipoles more than r²SCAN's do, so it probably exaggerates differences between layers. The slab's free faces can set its gap. The melt's height is fixed by an assumed volume for each oxide, which the added thickness mostly repeats.", "note": "This is one small glass. Its step scatters from glass to glass by 0.6 to 1.2 V, depending on the layer, so only the mean of many is a prediction. A state's shares are as the DFT code divides it among the atoms, and another division would give other shares.", "zero_of_the_shifts": "The blank only adds HfO₂ to HfO₂, which should shift nothing, yet its vacuum step lies 0.26 ± 0.05 V from that of the stack with no layer, for an unknown cause. So the zero of these shifts is unsure by about that much, and those from the blank were mostly more negative than the measured ones.", "threshold_shift_of_all_cells_V": {"mean": -0.619, "standard_error": 0.096, "cells": 128, "mean_from_the_stack_with_no_layer": -0.355}, "r2SCAN": {"vacuum_step_hafnia_less_silica_eV": -0.686, "slab_gap_eV": 3.884, "highest_filled_state_shares": {"O": 0.93, "Si": 0.0, "Hf": 0.0, "B": 0.04, "Li": 0.02}, "lowest_empty_state_shares": {"O": 0.38, "Si": 0.0, "Hf": 0.61, "B": 0.0, "Li": 0.0}, "threshold_shift_V": 0.139, "largest_force_left_eV_per_angstrom": 0.156, "dopants": {"B": {"effective_coordination_number": 2.88, "oxygen_bond_angstrom": 1.369, "share_of_its_oxygens_on_Si": 0.18, "share_of_its_oxygens_on_Hf": 0.76}, "Li": {"effective_coordination_number": 3.02, "oxygen_bond_angstrom": 1.932, "share_of_its_oxygens_on_Si": 0.71, "share_of_its_oxygens_on_Hf": 0.43}}, "Si_O_Si_bridges": 44, "oxygens_on_one_Si": 8, "O_O_bonds": 0}, "structure_from_the_learned_potentials": {"cell_angstrom": [10.5, 10.5, 28.0], "elements": "O O Si Si O O O O O Si O O O Si Si Si O O Si O Si O O Si O Si O Si O O O O O O O Si Si O Si O Si Si Si O O O Si Si O Si O O O O Si O O Si O O O O O O Si O O O O O Si O Hf O O O O Hf Hf Hf O O O O O Hf O Hf O Hf O O O O Hf Hf O O Hf O O O Hf Hf Hf O O O O Hf O O Hf O O Hf Hf O O O O O O O O Hf O Hf O O O O Hf O O O Hf Hf O Hf O O Hf O O O O O B B O O O B Li Li O B B O B O", "tags": "010111000101001111101011001110110110000000100001010000011011101101010011221212221111212121112222121211121222112221121122122111121112122122211212111111111111111111", "positions_angstrom": [[4.548, 9.423, 6.085], [9.809, 3.46, 9.172], [1.286, 8.733, 8.694], [0.541, 2.471, 9.584], [3.763, 2.076, 13.279], [5.954, 1.021, 12.229], [8.358, 1.677, 8.255], [8.595, 7.397, 7.548], [8.01, 4.345, 7.36], [4.355, 5.532, 9.91], [7.079, 8.586, 5.595], [0.254, 1.388, 10.758], [4.397, 6.359, 8.472], [4.321, 5.8, 6.975], [6.688, 0.037, 13.313], [6.931, 2.069, 15.58], [8.841, 8.696, 9.95], [7.836, 5.026, 11.967], [9.084, 5.881, 11.368], [0.946, 1.65, 8.237], [9.329, 7.413, 8.994], [2.76, 8.645, 8.006], [5.923, 1.426, 9.466], [4.87, 2.238, 12.169], [8.089, 6.135, 5.369], [7.242, 4.876, 6.016], [7.576, 9.57, 12.348], [4.601, 2.456, 9.404], [5.669, 3.002, 15.158], [6.336, 0.711, 5.113], [5.587, 9.648, 14.087], [2.889, 5.585, 10.657], [6.229, 2.314, 7.152], [5.503, 5.984, 10.967], [1.841, 4.114, 12.749], [0.662, 1.818, 6.626], [0.393, 9.435, 6.019], [3.767, 2.085, 8.087], [6.037, 2.273, 5.555], [2.039, 2.406, 6.05], [8.977, 3.139, 7.824], [6.831, 1.205, 8.153], [0.792, 10.437, 11.262], [0.237, 0.528, 5.72], [6.647, 10.227, 7.532], [4.456, 2.57, 5.414], [3.451, 2.866, 6.67], [8.824, 8.816, 11.612], [1.895, 8.942, 5.577], [1.625, 4.691, 11.268], [9.952, 2.892, 6.541], [6.951, 3.549, 5.043], [3.434, 4.455, 6.952], [9.718, 8.455, 5.426], [8.378, 7.651, 5.961], [3.978, 1.994, 10.81], [1.643, 3.484, 10.157], [3.227, 8.516, 6.432], [6.926, 3.479, 19.059], [0.13, 5.374, 11.385], [1.156, 6.798, 14.411], [3.613, 6.975, 6.105], [5.654, 3.625, 12.117], [4.838, 4.034, 9.429], [6.135, 9.835, 6.035], [8.779, 6.125, 9.786], [0.512, 7.299, 8.87], [8.984, 7.308, 12.154], [0.296, 9.447, 7.632], [5.799, 5.492, 6.409], [6.212, 5.156, 12.205], [1.371, 9.562, 10.046], [1.624, 0.025, 21.427], [5.459, 8.779, 20.948], [3.676, 7.305, 15.537], [0.256, 0.028, 22.9], [1.653, 10.312, 19.365], [9.461, 1.774, 22.527], [1.624, 7.025, 21.426], [9.461, 8.773, 22.53], [8.217, 3.081, 15.961], [7.902, 8.134, 16.661], [8.278, 5.348, 15.685], [10.43, 8.049, 16.736], [5.504, 7.028, 22.906], [0.576, 8.748, 18.654], [8.316, 0.024, 22.956], [0.725, 5.163, 18.476], [2.736, 1.775, 21.143], [7.021, 8.706, 18.432], [5.27, 8.918, 17.643], [9.819, 4.069, 14.328], [0.257, 7.027, 22.9], [8.316, 3.525, 22.954], [4.209, 8.773, 22.531], [6.873, 7.025, 21.432], [3.926, 9.492, 11.633], [0.209, 5.28, 20.943], [3.68, 2.378, 15.228], [7.984, 1.775, 21.144], [6.764, 0.055, 19.338], [5.813, 5.474, 17.117], [1.174, 4.865, 14.633], [1.624, 3.525, 21.426], [3.741, 9.108, 18.773], [8.316, 7.024, 22.957], [5.505, 0.026, 22.905], [7.985, 5.276, 21.143], [0.836, 4.823, 16.585], [4.752, 5.754, 15.322], [7.987, 8.774, 21.144], [5.505, 3.526, 22.906], [4.208, 5.274, 22.532], [1.172, 6.99, 19.257], [1.466, 3.44, 19.265], [4.209, 1.773, 22.533], [4.909, 5.708, 18.993], [3.874, 7.246, 19.402], [0.21, 8.779, 20.944], [5.458, 5.279, 20.949], [2.294, 8.768, 17.444], [0.256, 3.526, 22.898], [3.064, 3.526, 22.954], [0.975, 1.116, 17.07], [4.397, 3.546, 18.982], [2.074, 1.645, 18.572], [3.163, 5.168, 17.888], [6.874, 0.024, 21.433], [6.71, 6.905, 19.26], [3.286, 4.456, 15.017], [1.656, 1.947, 14.938], [3.064, 0.024, 22.955], [1.885, 8.328, 15.415], [0.209, 1.78, 20.941], [2.738, 8.775, 21.14], [9.266, 5.266, 18.422], [9.46, 5.274, 22.528], [6.872, 3.525, 21.432], [5.458, 1.78, 20.948], [5.769, 1.748, 18.798], [3.952, 0.748, 18.717], [3.063, 7.024, 22.953], [7.702, 4.672, 17.51], [2.736, 5.275, 21.142], [10.096, 9.701, 12.025], [3.117, 2.819, 17.189], [6.532, 1.431, 16.998], [0.998, 10.137, 15.224], [3.502, 3.868, 17.999], [3.078, 9.799, 12.545], [1.942, 0.14, 12.368], [5.771, 5.79, 13.619], [7.406, 1.01, 14.42], [1.173, 0.886, 15.698], [5.158, 10.364, 10.73], [1.863, 2.077, 12.975], [9.129, 9.137, 18.322], [8.822, 4.226, 15.19], [4.352, 9.985, 14.57], [4.131, 0.415, 15.519], [9.149, 8.398, 17.054], [3.225, 9.386, 13.941]]}, "structure_after_r2SCAN": {"cell_angstrom": [10.5, 10.5, 28.0], "elements": "O O Si Si O O O O O Si O O O Si Si Si O O Si O Si O O Si O Si O Si O O O O O O O Si Si O Si O Si Si Si O O O Si Si O Si O O O O Si O O Si O O O O O O Si O O O O O Si O Hf O O O O Hf Hf Hf O O O O O Hf O Hf O Hf O O O O Hf Hf O O Hf O O O Hf Hf Hf O O O O Hf O O Hf O O Hf Hf O O O O O O O O Hf O Hf O O O O Hf O O O Hf Hf O Hf O O Hf O O O O O B B O O O B Li Li O B B O B O", "tags": "010111000101001111101011001110110110000000100001010000011011101101010011221212221111212121112222121211121222112221121122122111121112122122211212111111111111111111", "positions_angstrom": [[4.548, 9.423, 6.085], [9.816, 3.426, 9.186], [1.286, 8.733, 8.694], [0.573, 2.461, 9.594], [4.031, 1.88, 13.304], [6.181, 1.024, 12.116], [8.358, 1.677, 8.255], [8.595, 7.397, 7.548], [8.01, 4.345, 7.36], [4.459, 5.512, 9.904], [7.079, 8.586, 5.595], [0.373, 1.372, 10.787], [4.397, 6.359, 8.472], [4.321, 5.8, 6.975], [6.939, 0.086, 13.226], [7.325, 2.069, 15.529], [8.908, 8.67, 9.936], [7.996, 4.938, 11.92], [9.232, 5.819, 11.347], [0.946, 1.65, 8.237], [9.35, 7.384, 8.982], [2.76, 8.645, 8.006], [5.924, 1.41, 9.457], [5.032, 2.186, 12.125], [8.089, 6.135, 5.369], [7.242, 4.876, 6.016], [7.75, 9.571, 12.25], [4.615, 2.454, 9.399], [5.997, 2.938, 15.168], [6.336, 0.711, 5.113], [5.87, 9.672, 14.002], [3.01, 5.543, 10.665], [6.229, 2.314, 7.152], [5.634, 5.938, 10.956], [2.074, 4.008, 12.71], [0.662, 1.818, 6.626], [0.393, 9.435, 6.019], [3.767, 2.085, 8.087], [6.037, 2.273, 5.555], [2.039, 2.406, 6.05], [8.977, 3.139, 7.824], [6.831, 1.205, 8.153], [0.939, 10.424, 11.28], [0.237, 0.528, 5.72], [6.647, 10.227, 7.532], [4.456, 2.57, 5.414], [3.451, 2.866, 6.67], [8.987, 8.768, 11.588], [1.895, 8.942, 5.577], [1.766, 4.626, 11.264], [9.952, 2.892, 6.541], [6.951, 3.549, 5.043], [3.434, 4.455, 6.952], [9.718, 8.455, 5.426], [8.378, 7.651, 5.961], [4.029, 2.05, 10.834], [1.706, 3.478, 10.094], [3.227, 8.516, 6.432], [7.657, 3.338, 19.078], [0.273, 5.311, 11.398], [1.576, 6.716, 14.375], [3.613, 6.975, 6.105], [5.768, 3.598, 12.103], [4.925, 4.024, 9.377], [6.135, 9.835, 6.035], [8.875, 6.074, 9.774], [0.512, 7.299, 8.87], [9.129, 7.256, 12.12], [0.296, 9.447, 7.632], [5.799, 5.492, 6.409], [6.382, 5.1, 12.178], [1.452, 9.566, 10.028], [2.487, -0.206, 21.434], [6.322, 8.548, 20.955], [4.123, 7.138, 15.512], [1.119, -0.203, 22.907], [2.453, 10.048, 19.39], [10.324, 1.543, 22.534], [2.486, 6.794, 21.433], [10.324, 8.542, 22.537], [8.563, 3.079, 15.893], [8.609, 8.021, 16.67], [9.06, 5.298, 15.993], [11.119, 7.805, 16.793], [6.367, 6.796, 22.913], [1.314, 8.523, 18.703], [9.179, -0.207, 22.963], [1.492, 4.976, 18.521], [3.599, 1.544, 21.151], [7.723, 8.511, 18.44], [6.023, 8.759, 17.577], [10.244, 3.994, 14.369], [1.12, 6.796, 22.908], [9.179, 3.294, 22.961], [5.072, 8.542, 22.538], [7.736, 6.794, 21.439], [4.117, 9.512, 11.543], [1.072, 5.049, 20.95], [4.036, 2.259, 15.243], [8.847, 1.544, 21.151], [7.558, -0.13, 19.313], [6.36, 5.347, 17.12], [1.588, 4.796, 14.647], [2.487, 3.294, 21.434], [4.452, 8.929, 18.656], [9.178, 6.793, 22.964], [6.368, -0.205, 22.912], [8.848, 5.045, 21.15], [1.442, 4.711, 16.617], [5.165, 5.559, 15.387], [8.85, 8.543, 21.151], [6.368, 3.295, 22.913], [5.071, 5.043, 22.539], [2.008, 6.794, 19.268], [2.241, 3.237, 19.304], [5.072, 1.542, 22.54], [5.582, 5.464, 19.022], [4.691, 7.092, 19.373], [1.072, 8.548, 20.951], [6.321, 5.048, 20.956], [2.957, 8.614, 17.401], [1.119, 3.295, 22.906], [3.926, 3.294, 22.961], [1.571, 0.94, 17.213], [5.092, 3.309, 19.028], [2.773, 1.414, 18.641], [3.83, 4.931, 17.937], [7.736, -0.207, 21.44], [7.566, 6.546, 19.128], [3.662, 4.305, 14.983], [2.007, 1.828, 15.051], [3.927, -0.207, 22.962], [2.344, 8.202, 15.4], [1.072, 1.548, 20.949], [3.6, 8.544, 21.147], [10.062, 5.19, 18.613], [10.323, 5.043, 22.536], [7.735, 3.294, 21.439], [6.32, 1.549, 20.955], [6.509, 1.559, 18.791], [4.698, 0.536, 18.741], [3.926, 6.793, 22.961], [8.367, 4.851, 17.794], [3.599, 5.044, 21.149], [10.266, 9.632, 12.021], [3.762, 2.598, 17.254], [7.031, 1.315, 16.919], [1.375, 9.999, 15.348], [4.166, 3.623, 18.07], [3.299, 9.777, 12.493], [2.119, 0.077, 12.366], [6.078, 5.707, 13.634], [7.709, 1.05, 14.286], [1.611, 0.738, 15.819], [5.49, 10.215, 10.723], [2.085, 1.976, 13.083], [9.847, 8.87, 18.408], [9.322, 4.153, 15.323], [4.642, 9.936, 14.525], [4.426, 0.268, 15.557], [9.857, 8.202, 17.113], [3.518, 9.337, 13.88]]}, "run_times": ["melt and quench of 2 cells with the learned potential PET-MAD, 64 runs (162 atoms): 2,270 to 5,914 s each on 4 vCPUs (AMD EPYC, Intel Xeon).", "r²SCAN relaxation, 128 runs (162 atoms): 100 to 643 s each on 16 vCPUs (AMD EPYC, Intel Xeon).", "HSE06 single point, 4 runs (162 atoms): 391 to 588 s each on 16 vCPUs (AMD EPYC)."]}